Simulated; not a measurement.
{"formula": "La3ONS2", "space_group": "C2/m", "property": "large polarons", "method": {"name": "r²SCAN, by Fröhlich's model and Feynman's solution of it, from the band masses, the Born charges and the vibrations at Γ", "program": "dft", "known_error": "In our tests on six simple semiconductors and halides, the electrons' coupling lay within 20% of the value that follows from measurements in five (listed by Devreese, arXiv:cond-mat/0004497) and was half of it in CuCl (whose measured phonon we took from memory), and holes, edges of d or f bands and compounds of Pb, Bi or Po weren't tested."}, "notes": ["Masses are in electron masses, at the polar phonons' energy from each band edge, and α is the Fröhlich coupling. The model leaves out short-range forces, which can trap a carrier whatever its α.", "Here k is in the reciprocal vectors of the cell that is given.", "The remaining notes are on the crystal's structure and ground state.", "The gap in r²SCAN is typically 20 to 30% too narrow, by our tests."], "values": {"electron_frohlich_coupling": 2.35, "electron_polaron_binding_meV": 113, "electron_polaron_mass_m_e": 1.8, "hole_frohlich_coupling": null, "hole_polaron_binding_meV": null, "hole_polaron_mass_m_e": null, "mean_longitudinal_polar_phonon_meV": 47}, "structure": {"cell": {"a": 15.88, "b": 4.091, "c": 10.07, "beta": 97.78}, "sites": [["La", "4i", 0.0447, 0, 0.2696], ["La", "4i", 0.2014, 0, 0.6706], ["La", "4i", 0.3854, 0, 0.0481], ["O", "4i", 0.4663, 0, 0.8565], ["N", "4i", 0.1013, 0, 0.8105], ["S", "4i", 0.2108, 0, 0.1552], ["S", "4i", 0.369, 0, 0.5235]], "relaxed_in": "r²SCAN", "starting_structure": "a calculated one, made by putting other elements into a structure from the Materials Project or the Crystallography Open Database and relaxing it with the learned potential PET-OMat"}, "ground_state": {"method": "r²SCAN", "program": "dft", "energy_above_hull_meV_per_atom": 4, "magnetic_order": "none"}, "notes_on_the_results": {"notes": ["ε∞ is 5.59 and ε₀ is 17.8, and 1/ε∞ − 1/ε₀, as a mean over directions, is 0.123. The longitudinal polar modes that screen most lie between 28 and 71 meV.", "Electrons, at the zone-boundary point k = (1, 0, 0): the conductivity mass is 1.0, and α uses ⟨√m⟩² = 1.2. Summed over the polar modes, α is 2.35, and with a mean phonon of 47 meV the length √(ħ/2mω) is 8.3 Å. The polaron is bound by 113 meV, and its mass is 1.8. With the band's anisotropy, the coupling is taken to add to the polaron's mass as α = 2.69 would in a round band. By direction and band, the masses run from about 0.57 to 2.7 or more, so one mass stands for them only roughly.", "Holes, at the zone-boundary point k = (1, 0, 0): the conductivity mass is 3.6, and α uses ⟨√m⟩² = 3.8. Summed over the polar modes, α is 4.19, and with a mean phonon of 47 meV the length √(ħ/2mω) is 4.6 Å. The polaron is bound by 209 meV, and its mass is 10. So heavy a carrier, with so short a length, may really be a small polaron, which this model doesn't describe. None of these numbers for the holes counts as a value, since in r²SCAN another valley at a point near k = (0, 0.46, 0), or a flat stretch of the band, lies within 0.05 eV of their edge, and the model leaves that out."]}, "run_times": {"this_property": ["r²SCAN DFPT Γ-point phonons, permittivity and Born charges with their ground state (14 atoms, 60 k-points, further k-points of its own for the field's response): 52 s on 16 vCPUs (AMD EPYC).", "r²SCAN single point with band energies (14 atoms, 36 k-points, bands at 105 k-points): 11 s on 16 vCPUs (AMD EPYC).", "r²SCAN single point with band energies, 2 runs (14 atoms, 36 k-points, bands at 15 k-points): 15 to 16 s each on 4 vCPUs (AMD EPYC).", "Together these used 19 vCPU-minutes."]}}